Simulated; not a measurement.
{"formula": "Fe15O16", "space_group": "C2/m", "property": "orbital make-up of the electronic states", "method": {"name": "r²SCAN+U (U = 2.5 eV on Fe), with Löwdin's projections of the states", "program": "our DFT code", "known_error": "In our tests on eleven compounds of Cr to Ni, VASP's U, which acts on other orbitals than our DFT code's, gave the d states 1 to 9 points more of the valence edge, in one made the lowest empty state another band's, and moved the d states' centre up by up to 0.4 eV and the anion's p down by up to 0.6 in the five where those were compared, while another choice of orbitals often changes a share by 10 to 60% of itself."}, "notes": ["Our DFT code projects the states on free atoms' orbitals, made orthogonal by Löwdin's method, and our own script averages over energy, so counts and shares are approximate.", "A shell's centre is the mean energy of the middle 80% of its filled states, over all its element's atoms, and its marks are the means around their 10% and 90% points. Its count includes its share of the bonds, so a formally empty shell has one too.", "What a shell has below the lowest energy that is counted, as in the 2s bands of N, O and F, is left out, so its count can be short.", "Energies are from the valence-band top, and states are counted down to −12 eV. A shell may have gaps between its marks, so its centre is a mean and needn't be a level. Weight in a distant band can pull a mark far out, and the centre too.", "The U lowers the filled states of the shell that it acts on and raises the empty ones, so these figures depend on its size.", "The shares of the highest filled and the lowest empty state are means over any states that are degenerate with them. Those within 0.3 eV can differ, since a flatter band nearby can outweigh that state.", "The rest of the states lies in shells that aren't named, such as most elements' outer s, or in no orbital, as between the atoms. Most metals' empty p shells aren't projected on, so their neighbours' counts and shares take in part of that weight.", "The remaining notes are on the crystal's structure and ground state.", "In our tests on oxides, the gap in r²SCAN with a U missed measured ones by 0.5 eV on average, and was about as often too wide as too narrow.", "r²SCAN+U can choose the wrong magnetic order, or give one to a crystal that really has none.", "With a U, an order of the d orbitals can distort a crystal far more than it really does."], "caution": "The crystal's structure or ground state is in some doubt; see the notes after the results.", "values": {"filled_shells": {"Fe 3d": {"electrons_per_atom": 6.1, "centre_eV": -4.13, "lower_mark_eV": -7.1, "upper_mark_eV": -0.9}, "O 2p": {"electrons_per_atom": 5.2, "centre_eV": -4.47, "lower_mark_eV": -6.9, "upper_mark_eV": -1.8}}, "shares_within_0.3_eV_of_the_valence_band_top_percent": {"Fe 3d": 88, "O 2p": 11, "the rest": 1}, "shares_within_0.3_eV_of_the_conduction_band_bottom_percent": {"Fe 3d": 84, "O 2p": 12, "the rest": 4}, "shares_of_the_highest_filled_state_percent": {"Fe 3d": 92, "O 2p": 8, "the rest": 1}, "shares_of_the_lowest_empty_state_percent": {"Fe 3d": 84, "O 2p": 9, "the rest": 8}, "other_spins_edge_below_the_valence_band_top_eV": 0.1, "other_spins_edge_above_the_conduction_band_bottom_eV": 0.25, "top_and_bottom_have_opposite_spins": true}, "structure": {"cell": {"a": 10.532, "b": 6.138, "c": 10.669, "beta": 107.6}, "sites": [["Fe", "2a", 0, 0, 0], ["Fe", "2b", 0, 0.5, 0], ["Fe", "2c", 0, 0, 0.5], ["Fe", "4e", 0.25, 0.25, 0], ["Fe", "4i", 0.246, 0, 0.7447], ["Fe", "4i", 0.2495, 0, 0.2338], ["Fe", "4i", 0.3173, 0, 0.467], ["Fe", "8j", 0.0026, 0.249, 0.2557], ["O", "4i", 0.1157, 0, 0.8568], ["O", "4i", 0.1257, 0, 0.3806], ["O", "4i", 0.3801, 0, 0.12], ["O", "4i", 0.3845, 0, 0.6513], ["O", "8j", 0.1299, 0.2392, 0.1189], ["O", "8j", 0.1322, 0.2614, 0.6268]], "relaxed_in": "r²SCAN+U (U = 2.5 eV on Fe)", "starting_structure": "a calculated one from the Materials Project"}, "ground_state": {"method": "r²SCAN+U", "program": "our DFT code", "energy_above_hull_meV_per_atom": 57, "magnetic_order": "ferrimagnetic"}, "notes_on_the_results": {"notes": ["The remaining notes are on the crystal's structure and ground state.", "The crystal's relaxation began in space group R-3m with 31 atoms in the primitive cell, and didn't keep that symmetry.", "The lowest calculated mixture of competing phases rests on the fitted energy of Fe, with which that metal's compounds are usually off by 0.1 eV for each of its atoms, and seldom by over 0.3. Alloys and other metal-rich compounds of Fe are left out in r²SCAN+U, and one of them might lower the mixture.", "The electrons with a U may settle in several states, and this is the lowest that a search found in this cell."]}, "run_times": {"this_property": ["Our DFT code, r²SCAN+U single point with density of states (31 atoms, 75 k-points, 726-point k-mesh for the density of states, spin-polarised): 3.8 min on 16 vCPUs (AMD EPYC)."]}}